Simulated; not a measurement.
{"formula": "SrAu2ZnSi", "space_group": "I-4m2", "property": "relaxed structure and formation energy", "method": {"name": "r²SCAN", "program": "our DFT code", "known_error": "On alloys and other crystals with few anions or none in our tests, it missed measured formation enthalpies by 0.05 eV per atom and volumes by 1.5% on average. Its competing phases and elements may have used any of our builds. Put on one zero, their energies agreed within 0.13 meV per atom in nine of ten, but about one magnetic run in fifty ended in another state."}, "notes": ["A learned potential took the relaxation's first steps, and DFT finished it. No distortion of lower symmetry was looked for, except any that an order of spins or orbitals brings, so the crystal may be unstable against one.", "The values with spin–orbit coupling rest on a further run, with no atom moved. All the others leave it out. In our tests on six compounds, our DFT code and VASP differed by 0.01 eV per atom on average in the coupling's effect on the formation energy.", "The hull is built from a list of measured and predicted phases of these elements, in the same method. Most of those were relaxed by a learned potential and then loosely by DFT, which in a few left the potential's cell as it was.", "In our tests the cohesive energies of 22 transition metals missed by 0.4 eV per atom on average, and a compound carries its elements' errors in proportion.", "The states at the Fermi level are averaged over about 0.1 eV.", "The formation energy is relative to fcc Sr (ferromagnetic in r²SCAN, unlike the real metal; the moments lower that metal by about 8 meV per Sr atom), fcc Au, hcp Zn and diamond Si.", "Our list of phases has no other structure of this formula, so none was compared."], "values": {"formation_energy_eV_per_atom": -0.52, "energy_above_hull_meV_per_atom": 41, "cohesive_energy_eV_per_atom": 3.48, "band_gap_eV": 0.0, "states_at_fermi_level_per_eV_per_atom": 0.33, "unenhanced_sommerfeld_coefficient_mJ_per_K2_per_mol_of_atoms": 0.78, "density_g_per_cm3": 9.15, "volume_Å3_per_atom": 20.86, "magnetic_order": "none", "formation_energy_with_spin_orbit_eV_per_atom": -0.544, "band_gap_with_spin_orbit_eV": 0.0, "states_at_fermi_level_with_spin_orbit_per_eV_per_atom": 0.35, "dimensions_of_bonding": 3, "is_polar": false, "nearest_neighbours_Å": {"Au–Si": 2.54, "Au–Zn": 2.54, "Sr–Zn": 3.44}, "neighbours": {"Sr": "4 Zn at 3.44 Å, 4 Si at 3.44 Å and 8 Au at 3.46 Å", "Au": "2 Zn at 2.54 Å, 2 Si at 2.54 Å, 1 Au at 2.83 Å and 4 Sr at 3.46 Å", "Zn": "4 Au at 2.54 Å, 4 Si at 3.15 Å and 4 Sr at 3.44 Å", "Si": "4 Au at 2.54 Å, 4 Zn at 3.15 Å and 4 Sr at 3.44 Å"}, "lowest_mixture_of_other_formulas": [{"formula": "SrAu3Si", "space_group": "P4/nmm", "share_of_atoms": 0.346, "formation_energy_eV_per_atom": -0.606, "structure_is_by_analogy": true}, {"formula": "Sr2AuSi3", "space_group": "Fmmm", "share_of_atoms": 0.262, "formation_energy_eV_per_atom": -0.692, "structure_is_from": "OQMD"}, {"formula": "SrAu4Zn9", "space_group": "I4/mcm", "share_of_atoms": 0.251, "formation_energy_eV_per_atom": -0.346, "structure_is_by_analogy": true}, {"formula": "Sr2Au6Zn3", "space_group": "R-3c", "share_of_atoms": 0.141, "formation_energy_eV_per_atom": -0.593, "structure_is_from": "the Materials Project"}], "energy_above_that_mixture_meV_per_atom": 41}, "structure": {"cell": {"a": 4.459, "c": 10.491}, "sites": [["Sr", "2a", 0, 0, 0], ["Au", "4e", 0, 0, 0.3651], ["Zn", "2c", 0, 0.5, 0.25], ["Si", "2d", 0, 0.5, 0.75]], "relaxed_in": "r²SCAN", "before_relaxation": {"source": "a calculated one from the Open Quantum Materials Database", "space_group": "I-4m2", "cell": {"a": 4.472, "c": 10.725}, "sites": [["Sr", "2a", 0, 0, 0], ["Au", "4e", 0, 0, 0.3675], ["Zn", "2c", 0, 0.5, 0.25], ["Si", "2d", 0, 0.5, 0.75]]}}, "notes_on_the_results": {"notes": ["No lower state came from starting with parallel spins."]}, "run_times": {"relaxation_and_ground_state": ["The learned potential PET-MAD, first guess at the structure, which DFT may not use (5 atoms): 11 s on 4 vCPUs (AMD EPYC).", "Our DFT code, r²SCAN single point, 5 runs (5 atoms): from 6 s (288 k-points, light settings) to 11 s (864 k-points) on 4 vCPUs (AMD EPYC), summing to 45 s.", "Our DFT code, r²SCAN relaxation, 2 runs (5 atoms, 5 steps): 12 s (400 k-points) and 27 s (864 k-points) on 4 vCPUs (AMD EPYC).", "Our DFT code, r²SCAN single point with band energies (5 atoms, 512 k-points, bands at 199 k-points): 21 s on 4 vCPUs (AMD EPYC).", "Our DFT code, r²SCAN single point with density of states (5 atoms, 243 k-points, 1,944-point k-mesh for the density of states): 18 s on 4 vCPUs (AMD EPYC).", "Our DFT code, r²SCAN+SOC single point with density of states (5 atoms, 243 k-points, 1,944-point k-mesh for the density of states): 17 s on 16 vCPUs (AMD EPYC).", "Together these used 13 vCPU-minutes."]}}